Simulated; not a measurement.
{"formula": "TlAcI", "space_group": "P-3m1", "property": "refractive index and optical absorption", "method": {"name": "r²SCAN with spin–orbit coupling, by independent particles, with the shift that would give HSE06's gap without the coupling, and without excitons, local fields or phonons", "program": "dft", "known_error": "In our tests it missed 15 measured gaps of compounds of Tl, Pb or Bi by 0.4 eV on average, mostly too low, and eight refractive indices were 4% too high."}, "notes": ["Each transition is smeared by 0.1 eV, which limits how well an onset is placed.", "Local fields would lower the index and the absorption most for light polarised perpendicular to its layers. In our tests on four layered semiconductors, that index less the one within the layers was 0.2 to 0.6 too high, so a large birefringence may be half the real one, and a small one many times too small or of the wrong sign.", "In our tests on five halides of Tl or Pb, HSE06's gap with the coupling was 0.4 to 1.0 eV narrower than the measured one.", "The remaining notes are on the crystal's structure and ground state.", "With spin–orbit coupling a gap in r²SCAN+rVV10 is usually too narrow, so it needn't be nearer the real one than the gap without."], "caution": "The crystal's structure or ground state is in some doubt; see the notes after the results.", "structure": {"cell": {"a": 4.813, "c": 11.821}, "sites": [["Tl", "2d", "1/3", "2/3", 0.0456], ["Ac", "2c", 0, 0, 0.193], ["I", "2d", "1/3", "2/3", 0.6364]], "relaxed_in": "r²SCAN+rVV10", "starting_structure": "a calculated one from the Open Quantum Materials Database"}, "values": {"refractive_index_at_long_wavelengths": 3.61, "electronic_permittivity": 13.0, "refractive_index_at_589_nm": 3.53, "refractive_index_at_589_nm_by_polarisation": {"across c": 3.61, "along c": 3.41}, "birefringence_at_long_wavelengths": 0.697, "birefringence_at_589_nm": 0.195, "abbe_number": null, "onset_of_direct_absorption_at_1_per_μm_eV": 0.73, "onset_above_band_gap_eV": 0.27, "onset_of_direct_absorption_at_10_per_μm_eV": 1.33, "direct_absorption_at_589_nm_per_μm": 33, "efficiency_of_an_ideal_solar_cell_0.5_μm_thick_by_direct_absorption_percent": 11.7}, "ground_state": {"method": "r²SCAN+rVV10", "program": "dft", "energy_above_hull_meV_per_atom": 0, "magnetic_order": "none"}, "notes_on_the_results": {"notes": ["Every transition is moved up by 0.20 eV, which without the coupling would make the least direct gap 0.73 eV, as in HSE06. The coupling narrows r²SCAN's least direct gap by 0.17 eV, to 0.36 eV, which the shift makes 0.56 eV. It narrows r²SCAN's band gap by 0.13 eV, and the same change turns the 0.60 eV in HSE06 into 0.47 eV.", "Some polarisation reaches 1 per μm at 0.59 eV, and at 1.26 eV all of them do, a spread of 0.66 eV. By axis, it is first reached at 0.59 eV across c and 1.26 eV along c.", "Up to 8 eV, the mean ε₂, smoothed by 0.1 eV, has peaks of 3.3 at 1.0 eV, 14 at 1.7 eV, 13 at 2.3 eV and 6.0 at 5.1 eV.", "Light of 589 nm lies above the direct gap, so the index there is the real part of a complex one, which we haven't tested and which can change fast with the wavelength. The mean index doesn't rise from 656 nm to 486, where it is 3.53 and 3.08, so it has no Abbe number.", "Sunlight (AM1.5G) offers 66.8 mA/cm² above the band gap of 0.47 eV, of which a film 500 nm thick on a mirror, with no reflection at its front, absorbs 60.0 by direct transitions. With only the radiative loss of a perfect absorber with that gap, a film's efficiency would be 11.7%.", "Without the coupling, by the same functional and shift, absorption would reach 1 per μm at 1.06 eV, which is 0.46 eV above its band gap of 0.60 eV; at 589 nm the absorption would be 61 per μm and the index 3.60; a film's efficiency would be 13.9%.", "The remaining notes are on the crystal's structure and ground state.", "The crystal's relaxation began in space group C2/m with 6 atoms in the primitive cell, and ended within 0.03 Å of the higher symmetry of space group P-3m1.", "In r²SCAN+rVV10, a gap as narrow as this crystal's is often half the real one, or less."]}, "run_times": {"this_property": ["r²SCAN single point, 2 runs (6 atoms): 10 s (50 k-points) and 41 s (192 k-points) on 4 vCPUs (Intel Xeon).", "r²SCAN single point with band energies (6 atoms, 128 k-points, bands at 165 k-points): 20 s on 16 vCPUs (Intel Xeon).", "r²SCAN single point with band energies, 2 runs (6 atoms, 128 k-points): 42 s (bands at 15 k-points) and 44 s (bands at 32 k-points) on 4 vCPUs (Intel Xeon).", "HSE06 single point with band energies (6 atoms, 72 k-points, bands at 2 k-points): 59 s on 16 vCPUs (Intel Xeon).", "r²SCAN+SOC single point with band energies (6 atoms, 72 k-points, with a search for the band edges over many further k-points): 5.0 min on 16 vCPUs (Intel Xeon).", "r²SCAN+SOC ground state and band symmetries (6 atoms, 144 k-points): 57 s on 16 vCPUs (Intel Xeon).", "r²SCAN+SOC single point with independent-particle optics (6 atoms, 192 k-points, 1,536-point k-mesh for the optics, 130 empty bands): 35 min on 16 vCPUs (Intel Xeon).", "r²SCAN single point with independent-particle optics (6 atoms, 192 k-points, 1,536-point k-mesh for the optics, 65 empty bands): 2.3 min on 16 vCPUs (Intel Xeon).", "r²SCAN single point with independent-particle optics (6 atoms, 144 k-points, 65 empty bands, k·p interpolation between the k-points): 13 min on 4 vCPUs (Intel Xeon).", "Together these used 13 vCPU-hours."]}}